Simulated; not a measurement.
{"fragment": "SiH2CH3", "formula": "SiCH5", "covered_by": "CH3*, 6 in the cell, or 5.4 a nm²", "face": "CoSi₂(111)", "about": "Part of a network of reactions for the thermal atomic layer deposition of CoSi2 on itself. The slab was cut from the crystal at rev-vdW-DF2's lattice (a = 5.349 Å), and is 10.7 Å thick, with its lowest 50% of atoms held and Si outermost. In rev-vdW-DF2 it had the lowest surface energy of 18 endings of 9 low-index faces that aren't polar, each in its smallest cell, at chemical potentials midway between those of the film's equilibria with its two neighbouring solids. In rev-vdW-DF2's tests of this slab with Cl, CO and an adatom, a finer k-mesh than the energies' moved an energy of adsorption by up to 0.02 eV (1.6%), a wider cell (where the site was the same) by 0.01 eV (1.2%), and more held layers by 0.09 eV (7.5%), where the percentages are of those energies' mean size.", "method": "Plane-wave PAW DFT in our DFT code. rev-vdW-DF2 made the structures and vibrations, from starts that learned potentials proposed, and r²SCAN+rVV10, optB88-vdW and RPBE are single points on those structures. optB88-vdW is close kin to rev-vdW-DF2, so their agreement shows little. RPBE has no dispersion, so it binds large fragments too weakly, to the slab and to each other. A star marks what is adsorbed. Energies are electronic, with no zero-point energy unless they say so. PET-MAD ran with D3 dispersion. The slab is Co36Si72, with its lowest 54 atoms held, in a cell of 1.12 nm² by 27.5 Å, with a dipole correction. Its k-mesh is 2×2 shifted for structures and 3×3 shifted for energies, which are extrapolated from a Gaussian smearing of 0.2 eV. Each energy had a search for lower electronic states. rev-vdW-DF2's also tested for a magnet, and the other methods have spin only where it found one. In a bond or a structure the slab's atoms are marked (s) and the layer's (l), and z is from the slab's highest atom under the layer alone. Atoms count as bonded within 1.22 times the sum of their covalent radii plus 0.1 Å, and hollows of different stacking aren't told apart. Wavenumbers are with the slab held still, so by the reduced mass the stretch of a bond to one of its atoms is too low, by up to about half where that atom is much the lighter. The layer is held still too, so the stretch of a heavy atom's bond to one of its light atoms can be several times too low. The layer's copies are spectators, and whatever the equation names is added to them. Every structure has that same count, which stay whole on the slab but are arranged anew, and its energy is taken against the layer alone, as its own search arranged it, which needn't be the lowest way. What is added can squeeze the spectators into the rest of a small cell, which can cost more than on a wide face at this coverage. Only a metal atom that is added, bare or in a complex, may bond to spectators, and not if one of its ligands is their like. Any other bond to one counts as another species, and so as another step. Whether such a layer would form, or last at a process's temperature, isn't tested here.", "the_layer_alone_in_rev-vdW-DF2": {"copies_by_their_bonds": {"C to 1 Si": 6}, "it_rebuilds_the_face": "It moves atoms of the slab by up to about 0.9 Å."}, "known_errors": ["Against 9 binding energies of H, O and small molecules on Ru, Rh and Ir, derived from measurements, the mean absolute error was 0.33 eV (29% of the mean size) in rev-vdW-DF2, 0.49 (43%) in r²SCAN+rVV10, 0.33 (29%) in optB88-vdW and 0.29 (25%) in RPBE. In rev-vdW-DF2, all of them were too strong. RPBE's error is mostly that of NH₃ and two alkanes, which it binds too weakly or not at all. In rev-vdW-DF2, 7 differences between them of over 0.2 eV (0.61 on average) were 25% off, and 100% had the right sign. So rev-vdW-DF2 missed our pass mark (0.2 eV and 25%, with differences under 50% off and 85% right in sign). Trends between faces are barely tested. No measured case had a halogen, a precursor or a large ligand, or was on Mo or a compound.", "That check is of clean faces. Among spectators only two values were checked, water's binding among O on Ru and CO's barrier to burning among O on Rh (with 0.44 of a layer, against the measured 0.5), and the mean absolute error was 0.18 eV (20% of the mean size) in rev-vdW-DF2, 0.33 (37%) in r²SCAN+rVV10, 0.18 (21%) in optB88-vdW and 0.27 (30%) in RPBE. These are too few for a pass.", "A lower arrangement may exist. A fragment that is no step's reactant has seldom had such a start.", "Of 161 random states and tops on covered faces, a search twice as long from another seed found one lower by over 0.1 eV for 29 (18%), by 1.12 eV at most, and only a higher one for 25. It found one for 1 of the 2 that had none.", "In 14 random cases with no spin in the narrower cells, VASP's r²SCAN+rVV10 gave the saddles' heights over their two ends within 0.008 eV of this program's on average (1.0% of their mean size), and 0.04 eV at worst."], "search": "The learned potential PET-MAD relaxed 121 starts, and then 64 changes to the lowest. Some were set aside, as it broke up (2 starts); a spectator rose out of contact with the slab (2 starts). Another learned potential relaxed the lowest again. DFT relaxed 5 of the proposed structures.", "reaction": "CH4(g) + SiH4(g) → SiH2CH3* + 1.5 H2(g)", "its_energy_eV": {"covered": {"rev-vdW-DF2": -0.53, "r²SCAN+rVV10": -0.56, "optB88-vdW": -0.55, "RPBE": 0.28, "range": "0.84 eV, 175% of their mean size (0.03 eV without RPBE)", "signs": "differ, but only by RPBE's"}, "clean": {"rev-vdW-DF2": -0.63, "r²SCAN+rVV10": -0.75, "optB88-vdW": -0.58, "RPBE": 0.01}}, "rise_from_the_clean_face_eV": {"rev-vdW-DF2": 0.1, "r²SCAN+rVV10": 0.18, "optB88-vdW": 0.03, "RPBE": 0.26, "range": "0.23 eV, 161% of their mean size (0.15 eV without RPBE)", "signs": "too near zero to tell"}, "in_rev-vdW-DF2": {"bonded": "Si to 1 Co and 1 Si; H to 1 Si", "bonded_on_the_clean_face": "Si to 1 Co and 1 Si", "bonds_to_the_slab_Å": {"Si5–Co(s)": [2.21], "Si5–Si(s)": [2.52], "H7–Si(s)": [1.68]}, "own_bonds_Å": {"C1–H2": 1.1, "C1–H3": 1.1, "C1–H4": 1.1, "C1–Si5": 1.89, "Si5–H6": 1.5, "Si5–H7": 1.75}, "bader_charge_e": -0.16, "bader_charges_e": {"C1": -0.71, "H2": 0.02, "H3": 0.02, "H4": 0.02, "Si5": 1.81, "H6": -0.65, "H7": -0.68}, "work_function_eV": {"the_layer_alone": 4.23, "with_it": 4.0}, "wavenumbers_cm-1": "91 121 174 192 202 288 458 639 668 698 741 884 967 1221 1378 1396 1403 2111 2930 3002 3040", "to_the_nearest_spectators_Å": ["H6–H(l) 2.13", "H4–H(l) 2.37", "H3–H(l) 2.63"], "structure_Å": "C1 0.00 0.00 3.09; H2 -0.62 -0.28 3.95; H3 0.75 0.73 3.43; H4 0.54 -0.88 2.71; Si5 -1.02 0.86 1.75; H6 -1.79 1.92 2.47; H7 -2.43 -0.18 1.68; Co(s) -0.52 0.99 -0.40; Si(s) -2.51 -0.18 0.00; H(l) -3.35 3.37 2.32; H(l) -1.12 -2.50 2.26; H(l) 2.38 2.35 2.14"}, "notes_on_the_results": {"doubts": ["SiH2CH3*, with the layer, moves an atom of the slab by about 0.85 Å, so it doesn't simply lie on the face as that was cut."]}, "run_times": ["a search for a fragment's layers with the learned potential PET-MAD (168 atoms): 4,833 s on 16 vCPUs (AMD EPYC).", "anneals by molecular dynamics, and relaxations with a learned potential, and not DFT (132 atoms): 98 s on one shared H100.", "relaxations with a learned potential, and not DFT, 2 runs (132 to 139 atoms): 1 to 2 s each on one shared H100.", "rev-vdW-DF2 relaxation of a slab in our DFT code, 10 runs (132 to 139 atoms): 60 to 658 s each on 16 vCPUs (AMD EPYC, Intel Xeon).", "rev-vdW-DF2 single point on a slab in our DFT code, with a search for lower electronic states, 3 runs (132 to 139 atoms): 100 to 545 s each on 16 vCPUs (AMD EPYC, Intel Xeon).", "a search for a fragment's poses with the learned potential PET-MAD (115 atoms): 251 s on 16 vCPUs (AMD EPYC).", "a search for a fragment's poses among spectators with the learned potential PET-MAD (139 atoms): 1,526 s on 16 vCPUs (AMD EPYC).", "r²SCAN+rVV10 single point on a slab in our DFT code, with a search for lower electronic states, 2 runs (132 to 139 atoms): 192 to 537 s each on 16 vCPUs (AMD EPYC, Intel Xeon).", "optB88-vdW single point on a slab in our DFT code, with a search for lower electronic states, 2 runs (132 to 139 atoms): 50 to 244 s each on 16 vCPUs (AMD EPYC, Intel Xeon).", "RPBE single point on a slab in our DFT code, with a search for lower electronic states, 2 runs (132 to 139 atoms): 42 to 108 s each on 16 vCPUs (AMD EPYC, Intel Xeon).", "rev-vdW-DF2 force constants of an adsorbate by finite differences in our DFT code, 2 runs (139 atoms): 351 to 406 s each on 16 vCPUs (AMD EPYC, Intel Xeon)."]}